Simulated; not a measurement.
{"formula": "Tl3TiCl6", "space_group": "P2_1/c", "property": "refractive index and optical absorption", "method": {"name": "r²SCAN+U+rVV10 by independent particles, moved to HSE06's gap, without excitons, local fields, phonons or spin–orbit coupling", "program": "dft", "known_error": "We have no test on magnets, and in our tests on 54 other crystals with direct gaps over 1.2 eV, it missed the refractive index measured below the gap by 3% on average."}, "notes": ["In a magnet one shift for all transitions is crude, and those within an ion's own shell, which colour many such crystals, are missing. If p, d or f levels of Tl form a band edge, spin–orbit coupling mixes them, which can brighten a weak or forbidden transition, though not one that parity forbids, and can shrink the spread between polarisations.", "The onsets share the error of HSE06's gap. In our tests on 44 magnetic insulators of 3d metals, HSE06 missed the measured gap, mostly an edge of absorption, by 0.7 eV on average, and was usually too wide.", "Coordinates of k are in the reciprocal axes of the conventional cell.", "The remaining notes are on the crystal's structure and ground state.", "In our tests on five chlorides and bromides, the gap in r²SCAN with a U was up to 1.5 eV too narrow.", "r²SCAN+U+rVV10 can choose the wrong magnetic order, or give one to a crystal that really has none.", "A U can give moments to a compound with one d electron that really has none, as it does the metal SrVO₃, and VO₂, whose ions really pair."], "caution": "Some of these results are doubtful; see the notes after them.", "structure": {"cell": {"a": 6.846, "b": 8.075, "c": 11.793, "beta": 119.5}, "sites": [["Tl", "2a", 0, 0, 0], ["Tl", "4e", 0.1991, 0.0863, 0.7465], ["Ti", "2d", 0.5, 0, 0.5], ["Cl", "4e", 0.1613, 0.1493, 0.4654], ["Cl", "4e", 0.2987, 0.7411, 0.4359], ["Cl", "4e", 0.4044, 0.0567, 0.2739]], "relaxed_in": "r²SCAN+U+rVV10 (U = 1.4 eV on Ti)", "starting_structure": "a calculated one from the Alexandria database"}, "values": {"refractive_index_at_long_wavelengths": 2.01, "electronic_permittivity": 4.05, "refractive_index_at_589_nm": 2.09, "refractive_index_at_589_nm_by_polarisation": {"perpendicular to the ab plane": 2.07, "along a": 2.08, "along b": 2.11}, "birefringence_at_long_wavelengths": 0.028, "birefringence_at_589_nm": 0.032, "abbe_number": null, "onset_of_direct_absorption_at_1_per_μm_eV": 2.67, "onset_above_band_gap_eV": 0.14, "onset_of_direct_absorption_at_10_per_μm_eV": 4.08, "direct_absorption_at_589_nm_per_μm": 0, "efficiency_of_an_ideal_solar_cell_0.5_μm_thick_by_direct_absorption_percent": 4.4}, "ground_state": {"method": "r²SCAN+U+rVV10", "program": "dft", "energy_above_hull_meV_per_atom": 9, "magnetic_order": "ferromagnetic", "kind_of_order_is_decided_in_this_method": false}, "notes_on_the_results": {"notes": ["Every transition is moved up by 0.86 eV, which makes the least direct gap 2.54 eV, as in HSE06. That is also its band gap.", "The transition across r²SCAN+U+rVV10's least direct gap, at the zone-boundary point k = (0.5, 0, 0), is forbidden or nearly so: its Kane energy 2|p|²/m is under 0.01 eV. The first transition at that point whose mean Kane energy is 1 eV or more lies 2.01 eV higher.", "Some polarisation reaches 1 per μm at 2.65 eV, but from 2.84 to 3.33 eV none does, and only at 3.82 eV do they all. The first polarisation lies along b and the last along b, 0° apart. In between, the strongest absorption falls back to 0.00 per μm, at 3.05 eV.", "Up to 10 eV, the mean ε₂, smoothed by 0.1 eV, has peaks of 0.14 at 2.7 eV and 6.7 at 7.5 eV.", "The mean index rises by 0.0738 from 656 to 486 nm, for an Abbe number of 14.7, which doesn't count, since the crystal absorbs at or near those wavelengths.", "Sunlight (AM1.5G) offers 5.8 mA/cm² above the band gap of 2.54 eV, of which a film 500 nm thick on a mirror, with no reflection at its front, absorbs 2.1. With only the radiative loss of a perfect absorber with that gap, a film's efficiency would be 4.4%.", "A weaker band lies below the main absorption, and the onset at 1 per μm may be either's.", "The remaining notes are on the crystal's structure and ground state.", "The magnetic order is undecided, since the lowest states are too close to rank with confidence.", "The gap depends on the order: in r²SCAN+U+rVV10 and on the same k-points, another state, with opposed spins and no net moment, has a gap that is 0.08 eV wider."]}, "run_times": {"this_property": ["HSE06 single point with band energies (20 atoms, 12 k-points, bands at 7 k-points, spin-polarised): 1.9 min on 16 vCPUs (Intel Xeon).", "r²SCAN+U+rVV10 single point with independent-particle optics (20 atoms, 72 k-points, 36-point k-mesh for the optics, 205 bands, k·p interpolation between the k-points, spin-polarised): 79 s on 16 vCPUs (Intel Xeon).", "r²SCAN+U+rVV10 single point with independent-particle optics (20 atoms, 72 k-points, 1 k-point for the optics, 47 empty bands, spin-polarised): 3.0 min on 16 vCPUs (Intel Xeon).", "Together these used 99 vCPU-minutes."]}}